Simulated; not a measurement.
{"formula": "C17H10AgF5N4O2", "space_group": "P-1", "property": "point defect", "of": {"defect": "Ag vacancy"}, "method": {"name": "r²SCAN+rVV10 supercell at one k-point, searched from several starting structures in PBEsol, corrected for its size, and set against HSE06's band edges", "program": "VASP 6.6.1, with our DFT code for the band edges and the permittivity, and pydefect 0.10.1 for the correction"}, "notes": ["Charges from +3 to −1 were calculated, in a supercell of 156 atoms whose images lie 10.8 Å apart. There, at one mean-value k-point, away from Γ, VASP relaxed eleven defect structures with PBEsol, and then, with r²SCAN+rVV10, the best at each charge that the defect held. A relaxation stops, often at its first step in the second functional, once it is predicted to gain under 4 meV more in the first or 8 meV in the second, and that gain is counted. One that runs out of steps may have up to 50 meV left. The size correction (after Kumagai and Oba) uses a static permittivity of 3.1 to 4.7 by axis.", "The remaining notes are on the crystal's structure and ground state.", "r²SCAN+rVV10 puts Cu's and Ag's filled d levels too high, so such a compound's gap is typically 0.6 to 1.1 eV too narrow, and can close."], "caution": "Some of these results are doubtful; see the notes after them.", "values": {"stable_charges": null, "transition_levels": null, "formation_energy_with_fermi_level_at_valence_band_top_eV": null, "formation_energy_with_fermi_level_in_mid_gap_eV": null}, "structure": {"cell": {"a": 5.419, "b": 10.325, "c": 14.999, "alpha": 73.44, "beta": 87.53, "gamma": 83.77}, "sites": [["Ag", "2i", 0.1696, 0.0417, 0.3881], ["C", "2i", 0.0252, 0.3615, 0.0094], ["C", "2i", 0.0862, 0.3774, 0.5635], ["C", "2i", 0.1164, 0.5436, 0.4143], ["C", "2i", 0.1485, 0.586, 0.9347], ["C", "2i", 0.1706, 0.446, 0.9452], ["C", "2i", 0.1985, 0.6913, 0.6297], ["C", "2i", 0.2061, 0.4204, 0.4769], ["C", "2i", 0.2249, 0.811, 0.8236], ["C", "2i", 0.2452, 0.7846, 0.1863], ["C", "2i", 0.2658, 0.8386, 0.2726], ["C", "2i", 0.3011, 0.6755, 0.8659], ["C", "2i", 0.3329, 0.884, 0.0961], ["C", "2i", 0.3813, 0.8855, 0.7575], ["C", "2i", 0.4024, 0.6062, 0.6146], ["C", "2i", 0.4236, 0.3395, 0.4525], ["C", "2i", 0.4633, 0.3718, 0.1621], ["C", "2i", 0.4715, 0.2004, 0.498], ["O", "2i", 0.08, 0.9152, 0.2852], ["O", "2i", 0.4632, 0.8029, 0.3149], ["N", "2i", 0.1585, 0.8212, 0.5805], ["N", "2i", 0.3246, 0.8751, 0.516], ["N", "2i", 0.3231, 0.298, 0.2274], ["N", "2i", 0.4028, 0.1686, 0.2685], ["H", "2i", 0.044, 0.2542, 0.0147], ["H", "2i", 0.0468, 0.8599, 0.8379], ["H", "2i", 0.0566, 0.6565, 0.6818], ["H", "2i", 0.157, 0.2856, 0.6151], ["H", "2i", 0.2029, 0.5757, 0.3463], ["H", "2i", 0.298, 0.4028, 0.9012], ["H", "2i", 0.3311, 0.9921, 0.7233], ["H", "2i", 0.3444, 0.1475, 0.5498], ["H", "2i", 0.3818, 0.4746, 0.1303], ["H", "2i", 0.4188, 0.4997, 0.6534], ["F", "2i", 0.0109, 0.7606, 0.173], ["F", "2i", 0.1768, 0.9978, 0.0734], ["F", "2i", 0.3426, 0.8285, 0.0251], ["F", "2i", 0.3918, 0.665, 0.1962], ["F", "2i", 0.4409, 0.0831, 0.8937]], "relaxed_in": "r²SCAN+rVV10", "starting_structure": "a measured one from the Crystallography Open Database"}, "ground_state": {"method": "r²SCAN+rVV10", "program": "our DFT code", "energy_above_hull_meV_per_atom": 345, "magnetic_order": "none"}, "notes_on_the_results": {"notes": ["The band edges are HSE06's, by our DFT code, 2.8 eV apart. Aligned by the mean electrostatic potential, HSE06's valence-band top lies 0.79 eV below r²SCAN+rVV10's, and its conduction-band bottom 0.37 eV above r²SCAN+rVV10's, whose gap is 1.66 eV with the supercell's settings. Unless it is said below, a deep level stays put while those edges move, so its depth changes by that edge's shift.", "The defect's levels aren't settled, since at a charge of +3 and +1 a run didn't finish or didn't settle.", "The study goes on without counting those runs of the defect, so none of the numbers below is settled. That leaves no calculated state at a charge of +3 and +1, though one there may be stable. It may lie far lower, so any formation energy below may be far too high, and any charge beyond those that were calculated is a guess. As the Fermi level rises through the gap, the defect's charge goes from 0 to −1. (0/−1) isn't settled: at a charge of 0, no state was found that holds its hole, but with a calculated band mass of 15 free-electron masses that would be bound too tightly for a hydrogen-like model. It isn't known whether the defect can turn positive.", "At a charge of −1, its 3 nearest N (at first 2.27 to 2.31 Å away) move about 0.05 Å outwards, and its nearest O (at first 2.38 Å away) moves about 0.2 Å outwards.", "Formation energy, not settled: 1.39 eV with the Fermi level in mid-gap (2.55 eV or less at the valence-band top and −0.02 eV at the conduction-band bottom), with a chemical potential, counted from the element at 0 K, of 0.00 eV for Ag, in equilibrium with elemental Ag. By these energies the crystal can't form from F₂, H₂, N₂ and O₂ at 1000 K and 1 bar (−1.09 eV for F, −0.71 eV for H, −1.03 eV for N and −1.10 eV for O), so, of the growths that its competing phases allow, the one that needs the least of those gases is taken, whether or not it is the best. Where the energy is below zero, the defect would form until it had moved the Fermi level. These energies put the crystal 342 meV per atom above its competing phases of other formulas, so it is taken as level with them, which narrows the chemical potentials' range or fixes them.", "At a charge of +3 and +1 at least one starting structure didn't settle, or rearranged the whole cell, and is left out.", "These further numbers aren't settled. With a calculated band mass of 15 free-electron masses, a hydrogen-like model would bind the hole at a charge of 0 by roughly 13 eV, though it doesn't hold for so tight an orbit.", "The remaining notes are on the crystal's structure and ground state.", "Its volume ends 7% smaller than in the measured structure from which it began. The calculation leaves out thermal and zero-point expansion."], "on_the_method": {"known_error": "This sort of defect wasn't checked systematically, but donors' levels deeper than 0.1 eV were 0.4 eV from measured ones on average, and anion vacancies' 0.6 eV; formation energies were 0.5 eV off for Schottky and Frenkel pairs, nearly all in halides, and a like calculation of neutral oxygen vacancies was 0.8 eV off."}}, "run_times": {"this_property": ["Our DFT code, r²SCAN single point, 2 runs (78 atoms): 12 s (18 k-points) and 31 s (60 k-points) on 16 vCPUs (AMD EPYC).", "Our DFT code, r²SCAN single point with band energies, 3 runs (78 atoms): from 19 s (30 k-points, bands at 4 k-points) to 37 s (18 k-points, bands at 57 k-points) on 16 vCPUs, summing to 84 s.", "Our DFT code, HSE06 single point (78 atoms, 8 k-points): 3.4 min on 32 vCPUs (Intel Xeon).", "Our DFT code, r²SCAN DFPT Γ-point phonons, permittivity and Born charges with their ground state (78 atoms, 24 k-points, further k-points of its own for the field's response): 9.3 min on 16 vCPUs (AMD EPYC).", "pydefect, finite-size charge corrections, 6 runs: 2 to 3 s each on 4 vCPUs (Intel Xeon), summing to 13 s.", "Its runs, timed or not, include those on the perfect crystal, and any on an element, but not those behind its hull of competing phases."]}}